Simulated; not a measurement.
{"formula": "La2IrZn7", "space_group": "P-4m2", "property": "plasma frequency and Fermi velocity", "method": {"name": "r²SCAN", "program": "The DFT code and BoltzTraP2 26.3.1", "known_error": "In our tests on 28 metals, its plasma frequencies missed the measured ones by 13% in the median and were mostly too high, most of all in the magnets Fe and FeSn, at 1.7 and 2.6 times the measured."}, "notes": ["BoltzTraP2 interpolated the bands from 276 irreducible k-points. The sums over the Fermi surface are at 300 K, without spin–orbit coupling. The plasma frequency is Drude's, unscreened. All electrons are taken to have one mean free path λ, which isn't calculated. Correlations that make electrons heavier are left out."], "values": {"plasma_frequency_eV": 4.05, "rms_fermi_velocity_1e5_m_per_s": 4.85, "resistivity_times_mean_free_path_1e-16_ohm_m2": 15.5, "lowest_plasma_frequency_eV": 2.54, "highest_plasma_frequency_eV": 4.62, "resistivity_times_mean_free_path_along_best_axis_1e-16_ohm_m2": 12.2, "resistivity_times_mean_free_path_along_worst_axis_1e-16_ohm_m2": 33.1}, "structure": {"cell": {"a": 4.306, "c": 10.289}, "sites": [["La", "2g", 0, 0.5, 0.2402], ["Ir", "1a", 0, 0, 0], ["Zn", "1b", 0.5, 0.5, 0], ["Zn", "1c", 0.5, 0.5, 0.5], ["Zn", "1d", 0, 0, 0.5], ["Zn", "2g", 0, 0.5, 0.6288], ["Zn", "2g", 0, 0.5, 0.8723]], "relaxed_in": "r²SCAN", "starting_structure": "a calculated one from the Alexandria database"}, "ground_state": {"method": "r²SCAN", "program": "dft", "energy_above_hull_meV_per_atom": 60, "magnetic_order": "none"}, "notes_on_the_results": {"notes": ["The plasma frequency is 4.62 eV in the ab plane and 2.54 along c, with a root mean square of 4.05. On their own k-mesh, these sums have 0.51 states per eV and atom at the Fermi level.", "The resistivity times λ is 12.2 × 10⁻¹⁶ Ω m² in the ab plane and 33.1 along c, with a harmonic mean of 15.5."]}, "run_times": {"this_property": ["r²SCAN single point with band energies (10 atoms, 256 k-points, bands at 50 k-points): 27 s on 4 vCPUs (AMD EPYC).", "r²SCAN single point with band energies, 4 runs (10 atoms, 256 k-points): from 13 s (bands at 126 k-points) to 31 s (bands at 320 k-points) on 16 vCPUs (AMD EPYC), summing to 89 s.", "BoltzTraP2, band interpolation and Boltzmann transport, 3 runs (10 atoms, 8 bands): from 4 s (50 irreducible k-points) to 4 s (276 irreducible k-points) on 4 vCPUs (AMD EPYC), summing to 12 s.", "Together these used 26 vCPU-minutes."]}}